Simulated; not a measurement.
{"formula": "BeO", "space_group": "P6_3mc", "property": "relaxed structure and ground state", "method": {"name": "BLYP", "program": "dft", "in_general": "The crystal is relaxed with density functional theory in a plane-wave PAW code, using BLYP, a GGA functional, with spin. DFT starts from a learned potential's guess (PET-MAD or PET-OMat) where that lies near the starting structure, and from the starting structure too where the guess goes far. A few collinear magnetic orders are tried wherever a moment survives, and the relaxation keeps the starting symmetry unless such an order lowers it. All this is at 0 K, for perfectly ordered crystals, without zero-point energy, spin–orbit coupling, a Hubbard U or long-range dispersion forces."}, "structure": {"cell": {"a": 2.725, "c": 4.429}, "sites": [["Be", "2b", "1/3", "2/3", 0], ["O", "2b", "1/3", "2/3", 0.3778]], "relaxed_in": "BLYP", "starting_structure": "a measured one from the Crystallography Open Database", "before_relaxation": {"space_group": "P6_3mc", "cell": {"a": 2.698, "c": 4.38}, "sites": [["Be", "2b", "1/3", "2/3", 0], ["O", "2b", "1/3", "2/3", 0.378]]}}, "values": {"volume_Å3_per_atom": 7.12, "density_g_per_cm3": 2.92, "formation_energy_eV_per_atom": -2.962, "band_gap_eV": 7.66, "least_direct_gap_eV": 7.66, "magnetic_order": "none"}, "measured": ["Measured at an unlisted temperature: a = 2.698 Å and c = 4.380 Å (Wyckoff, Crystal Structures, volume 1, 1963; COD 9008861). The relaxed volume is 3.1% larger. In the measured cell, the relaxed fractional coordinates put every atom within 0.01 Å of its measured place."], "notes_on_the_results": {"notes": ["Relaxed BeO: space group P6_3mc, 4 atoms in the primitive cell, 7.12 Å³ per atom, 2.92 g/cm³", "Neighbours: Be has 4 O (3 at 1.66 and 1 at 1.67 Å) [BeO₄ tetrahedron]. O has 4 Be (3 at 1.66 and 1 at 1.67 Å). The shortest Be–Be distance is 2.72 Å.", "Formation energy: −2.962 eV per atom, from hcp Be (space group P6_3/mmc) and O₂ molecules.", "Magnetism: no moments survive from a start with parallel spins.", "Band gap (BLYP): 7.66 eV, direct, at Γ."]}, "run_times": {"this_calculation": ["BLYP single point, 2 runs (4 atoms): 2 s (486 k-points, spin-polarised) and 3 s (1,764 k-points) on 4 vCPUs (Intel Xeon).", "BLYP relaxation (4 atoms, 486 k-points, 5 steps): 4 s on 4 vCPUs (Intel Xeon).", "BLYP single point with band energies, 2 runs (4 atoms, 405 k-points): 1 s (bands at 3 k-points) and 2 s (bands at 174 k-points) on 4 vCPUs (Intel Xeon).", "Together these used 48 vCPU-seconds."]}}